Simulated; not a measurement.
{"formula": "LaNi2Ir", "space_group": "R3m", "property": "relaxed structure and formation energy", "method": {"name": "r²SCAN", "program": "dft", "known_error": "On alloys and other crystals with few anions or none in our tests, it missed measured formation enthalpies by 0.05 eV per atom and volumes by 1.5% on average. Its competing phases and elements may have used any of our builds. Put on one zero, their energies agreed within 0.13 meV per atom in nine of ten, but about one magnetic run in fifty ended in another state."}, "notes": ["A learned potential took the relaxation's first steps, and DFT finished it. No distortion of lower symmetry was looked for, except any that an order of spins or orbitals brings, so the crystal may be unstable against one.", "The values with spin–orbit coupling rest on a further run, with no atom moved. All the others leave it out.", "The hull is built from a list of measured and predicted phases of these elements, in the same method. Most of those were relaxed by a learned potential and then loosely by DFT, which in a few left the potential's cell as it was.", "In our tests the cohesive energies of 22 transition metals missed by 0.4 eV per atom on average, and a compound carries its elements' errors in proportion.", "The states at the Fermi level are averaged over about 0.1 eV.", "A label such as Ni1 counts that element's sites, in the structure's order.", "The formation energy is relative to double hcp La, ferromagnetic fcc Ni and fcc Ir.", "Our list of phases has no other structure of this formula, so none was compared."], "values": {"formation_energy_eV_per_atom": -0.379, "energy_above_hull_meV_per_atom": 80, "cohesive_energy_eV_per_atom": 5.47, "band_gap_eV": 0.0, "states_at_fermi_level_per_eV_per_atom": 0.65, "unenhanced_sommerfeld_coefficient_mJ_per_K2_per_mol_of_atoms": 1.54, "density_g_per_cm3": 9.87, "volume_Å3_per_atom": 18.87, "magnetic_order": "none", "formation_energy_with_spin_orbit_eV_per_atom": -0.378, "band_gap_with_spin_orbit_eV": 0.0, "states_at_fermi_level_with_spin_orbit_per_eV_per_atom": 0.62, "dimensions_of_bonding": 3, "is_polar": true, "nearest_neighbours_Å": {"Ni–Ir": 2.45, "Ni–Ni": 2.47, "La–Ni": 2.65}, "neighbours": {"La": "7 Ni (1 at 2.65, 3 at 3.30 and 3 at 3.33 Å) and 4 Ir (1 at 2.72 and 3 at 3.25 Å)", "Ni1": "3 Ni at 2.47 Å, 3 Ir at 2.50 Å and 4 La (1 at 2.65 and 3 at 3.30 Å)", "Ni2": "3 Ir at 2.45 Å, 3 Ni at 2.47 Å and 3 La at 3.33 Å", "Ir": "6 Ni (3 at 2.45 and 3 at 2.50 Å) and 4 La (1 at 2.72 and 3 at 3.25 Å)"}, "lowest_mixture_of_other_formulas": [{"formula": "LaNi5", "space_group": "P6/mmm", "share_of_atoms": 0.5, "formation_energy_eV_per_atom": -0.235, "structure_is_from": "the Materials Project"}, {"formula": "La2NiIr3", "space_group": "R-3m", "share_of_atoms": 0.5, "formation_energy_eV_per_atom": -0.683, "structure_is_by_analogy": true}], "energy_above_that_mixture_meV_per_atom": 80}, "structure": {"cell": {"a": 4.234, "c": 14.585}, "sites": [["La", "3a", 0, 0, 0], ["Ni", "3a", 0, 0, 0.1814], ["Ni", "3a", 0, 0, 0.4886], ["Ir", "3a", 0, 0, 0.8132]], "relaxed_in": "r²SCAN", "before_relaxation": {"source": "a calculated one from the Alexandria database", "space_group": "R3m", "cell": {"a": 4.263, "c": 14.612}, "sites": [["La", "3a", 0, 0, 0], ["Ni", "3a", 0, 0, 0.1846], ["Ni", "3a", 0, 0, 0.4883], ["Ir", "3a", 0, 0, 0.811]]}}, "notes_on_the_results": {"notes": ["No lower state came from starting with parallel or opposed spins."]}, "run_times": {"relaxation_and_ground_state": ["The learned potential PET-OMat, first guess at the structure, which DFT may not use (4 atoms): 9 s on 4 vCPUs (Intel Xeon).", "r²SCAN single point, 7 runs: from 7 s (4 atoms, 500 k-points, light settings) to 33 s (8 atoms, 392 k-points, spin-polarised, light settings) on 4 vCPUs (Intel Xeon), summing to 1.9 min.", "r²SCAN single point, 2 runs (8 atoms, spin-polarised, light settings): 23 s (250 k-points) and 38 s (392 k-points) on 16 vCPUs (Intel Xeon).", "r²SCAN relaxation (4 atoms, 675 k-points, 6 steps): 21 s on 4 vCPUs (Intel Xeon).", "r²SCAN relaxation (4 atoms, 3,125 k-points, 5 steps): 29 s on 16 vCPUs (Intel Xeon).", "r²SCAN single point with band energies (4 atoms, 675 k-points, bands at 317 k-points): 26 s on 4 vCPUs (Intel Xeon).", "r²SCAN single point with density of states (4 atoms, 1,960 k-points): 29 s on 4 vCPUs (Intel Xeon).", "r²SCAN+SOC single point with density of states (4 atoms, 1,960 k-points): 31 s on 16 vCPUs (Intel Xeon).", "Together these used 45 vCPU-minutes."]}}